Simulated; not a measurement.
{"formula": "CaCl2", "space_group": "P4_2/mnm", "property": "infrared spectrum", "method": {"name": "r²SCAN+rVV10, from the harmonic vibrations at Γ and the Born charges, with the response to a field in r²SCAN", "program": "dft", "known_error": "In our tests of r²SCAN on 200 measured infrared and Raman lines of 41 crystals, half of the frequencies were within 1.6% and nine in ten within 7%, soft ones worst, but no intensity was compared with a measurement."}, "notes": ["By symmetry, the optical modes are A1g + B1g + B2g + Eg, seen in Raman spectra alone; A2u + 3Eu, seen in infrared spectra alone; and A2g + 2B1u, seen in neither.", "Only a few kinds of bond are examined in naming a mode's motion, so it may also stretch others.", "The lines are at their harmonic, transverse frequencies, and a negative one is imaginary. Stability away from Γ wasn't calculated. Intensities are areas, averaged over directions and for a mole of the formula as it's written. A relative one has the largest as 100, and is null where symmetry forbids the line. Brackets give the direction of the field that is absorbed. Only the main shares of the kinetic energy are given.", "The remaining notes are on the crystal's structure and ground state.", "A measured crystal that otherwise matches it is reported with a distortion to a lower symmetry, which the calculated one lacks.", "A real form can lie above another if it is made at high pressure or temperature. DFT can also misrank two forms, as r²SCAN puts rutile above anatase, and hcp Co above bcc.", "The gap of a halide in r²SCAN+rVV10 is typically 25 to 35% too narrow, by our tests."], "caution": "The crystal's structure or ground state is in some doubt; see the notes after the results.", "values": {"infrared_active_lines": 4, "strongest_line_cm-1": null, "as_calculated_for_the_unstable_structure": {"strongest_line_cm-1": 250, "its_intensity_km_per_mol": 332, "total_intensity_km_per_mol": 669, "highest_polar_longitudinal_frequency_cm-1": 327, "lines": [{"frequency_cm-1": -28, "symmetry": "B1g", "relative_intensity": null, "raman_active": true, "kinetic_energy": "Cl 100%"}, {"frequency_cm-1": 76, "symmetry": "B1u", "relative_intensity": null, "raman_active": false, "kinetic_energy": "Cl 55%, Ca 45%"}, {"frequency_cm-1": 83, "symmetry": "Eu (⊥ c)", "relative_intensity": 17, "raman_active": false, "kinetic_energy": "Cl 77%, Ca 23%"}, {"frequency_cm-1": 104, "symmetry": "A2g", "relative_intensity": null, "raman_active": false, "kinetic_energy": "Cl 100%"}, {"frequency_cm-1": 161, "symmetry": "Eg", "relative_intensity": null, "raman_active": true, "kinetic_energy": "Cl 100%"}, {"frequency_cm-1": 218, "symmetry": "A1g", "relative_intensity": null, "raman_active": true, "kinetic_energy": "Cl 100%", "motion": "stretches Ca–Cl"}, {"frequency_cm-1": 225, "symmetry": "Eu (⊥ c)", "relative_intensity": 12, "raman_active": false, "kinetic_energy": "Ca 97%", "motion": "stretches Ca–Cl"}, {"frequency_cm-1": 228, "symmetry": "A2u (∥ c)", "relative_intensity": 73, "raman_active": false, "kinetic_energy": "Ca 64%, Cl 36%", "motion": "stretches Ca–Cl"}, {"frequency_cm-1": 234, "symmetry": "B1u", "relative_intensity": null, "raman_active": false, "kinetic_energy": "Ca 55%, Cl 45%", "motion": "stretches Ca–Cl"}, {"frequency_cm-1": 250, "symmetry": "Eu (⊥ c)", "relative_intensity": 100, "raman_active": false, "kinetic_energy": "Cl 56%, Ca 44%", "motion": "stretches Ca–Cl"}, {"frequency_cm-1": 259, "symmetry": "B2g", "relative_intensity": null, "raman_active": true, "kinetic_energy": "Cl 100%", "motion": "stretches Ca–Cl"}]}}, "structure": {"cell": {"a": 6.365, "c": 4.147}, "sites": [["Ca", "2a", 0, 0, 0], ["Cl", "4f", 0.3026, 0.3026, 0]], "relaxed_in": "r²SCAN+rVV10", "starting_structure": "a calculated one from the Materials Project"}, "ground_state": {"method": "r²SCAN+rVV10", "program": "dft", "energy_above_hull_meV_per_atom": 13, "magnetic_order": "none"}, "notes_on_the_results": {"notes": ["No line or strength counts as a value, since the structure is unstable.", "The Born charges, as means over directions and each element's atoms, are 2.36 for Ca and −1.18 for Cl. A line's dipole needn't follow from the mean Born charges, since their principal values run from −1.65 to −0.63 for Cl.", "An imaginary frequency means that in r²SCAN+rVV10 the crystal would distort along that vibration. Moving the atoms along the vibration at 28i cm⁻¹ would lower the space group to Pnnm.", "The remaining notes are on the crystal's structure and ground state.", "The crystal lies 13 meV per atom above another structure of this formula, one built by analogy in space group Pbca."]}, "run_times": {"this_property": ["r²SCAN+rVV10 finite-difference Γ-point phonons with their ground state (6 atoms, 54 k-points): 19 s on 4 vCPUs (AMD EPYC).", "r²SCAN DFPT permittivity and Born charges with their ground state (6 atoms, 54 k-points, further k-points of its own for the field's response): 11 s on 4 vCPUs (AMD EPYC).", "Together these used 2.0 vCPU-minutes."]}}